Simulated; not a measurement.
{"formula": "Al5C3N", "space_group": "P6_3/mmc", "property": "surface energy and band edges", "of": {"face": "(0 0 0 1)", "terminations": ["Al, with C at 0.29 Å beneath it as cut", "AlN, with Al at 2.00 Å beneath it as cut"]}, "method": {"name": "r²SCAN on a slab, with HSE06 for the band edges that are marked so", "program": "dft", "known_error": "In our tests on ten faces, ionisation energies were on average 0.4 eV off in HSE06 and 0.8 in r²SCAN, and up to 1.1 and 1.7 too low (MgO), and seven faces' affinities 0.3 and 0.4 eV off on average, and up to 0.9 and 1.2; the surface energy is untested."}, "notes": ["The band edges are the crystal's own, and leave out the face's states in the gap, which either side may hold.", "The cut breaks 10.4 Al–C (2.29 Å) and 10.4 Al–N (2.00 Å) bonds per nm², for the two new faces together.", "The slab's two sides differ, so its energy and stress are their means, and any pair of numbers is in the order of the terminations.", "The slab is bare and stoichiometric. A learned potential (PET-OMat) chose its cut and starting positions, from which r²SCAN relaxed it, with its middle held. A reconstruction may have been missed.", "The remaining notes are on the crystal's structure and ground state.", "A measured crystal that otherwise matches it is reported with a distortion to a lower symmetry, which the calculated one lacks.", "The gap in r²SCAN is typically 20 to 30% too narrow, by our tests."], "values": {"mean_surface_energy_J_per_m2": 1.0, "ionisation_energy_eV": [4.3, 4.76], "electron_affinity_eV": [2.46, 2.92], "ionisation_energy_hse06_eV": [4.67, 5.16], "electron_affinity_hse06_eV": [2.35, 2.85], "filled_surface_states_above_valence_top_eV": 0.19, "mean_tensile_surface_stress_averaged_over_directions_N_per_m": 3.6, "outer_atoms_move_out_from_slab_middle_A": [{"Al": -0.05}, {"Al": -0.09, "N": 0.04}]}, "structure": {"cell": {"a": 3.328, "c": 20.804}, "sites": [["Al", "2c", "1/3", "2/3", 0.25], ["Al", "4e", 0, 0, 0.1541], ["Al", "4f", "1/3", "2/3", 0.0479], ["C", "2a", 0, 0, 0], ["C", "4f", "1/3", "2/3", 0.1401], ["N", "2b", 0, 0, 0.25]], "relaxed_in": "r²SCAN", "starting_structure": "a measured one from the Crystallography Open Database", "slab": {"atoms": 36, "thickness_A": 41.6, "surface_cell": {"a": 3.33, "b": 3.33, "gamma": 120.0}}}, "ground_state": {"method": "r²SCAN", "program": "dft", "energy_above_hull_meV_per_atom": 46, "magnetic_order": "none"}, "notes_on_the_results": {"notes": ["The remaining notes are on the crystal's structure and ground state.", "The crystal's relaxation began in space group P6_3mc with 18 atoms in the primitive cell, and ended within 0.03 Å of the higher symmetry of space group P6_3/mmc."]}, "run_times": {"this_property": ["The learned potential PET-OMat, first guess at the structure, which DFT may not use (18 atoms): 8 s on 4 vCPUs (Intel Xeon).", "The learned potential PET-OMat, screening and relaxations of candidate slabs, 4 runs: from 53 s (at most 128 atoms, 1 face) to 5.7 min (at most 200 atoms, 4 faces) on 16 vCPUs (AMD EPYC), summing to 12 min.", "r²SCAN single point, 8 runs: from 3 s (18 atoms, 98 k-points) to 51 s (72 atoms, 4 k-points, cell with vacuum) on 4 vCPUs (AMD EPYC), summing to 2.3 min.", "r²SCAN single point, 6 runs: from 22 s (18 atoms, 1,224 k-points) to 2.7 min (108 atoms, 51 k-points, cell with vacuum) on 16 vCPUs (AMD EPYC), summing to 5.2 min.", "r²SCAN relaxation in a fixed cell (18 atoms, 25 k-points, cell with vacuum, 3 steps): 13 s on 4 vCPUs (AMD EPYC).", "r²SCAN relaxation in a fixed cell, 6 runs (cell with vacuum): from 12 s (36 atoms, 25 k-points, 2 steps) to 12 min (108 atoms, 14 k-points, 10 steps) on 16 vCPUs (AMD EPYC), summing to 31 min.", "r²SCAN single point with band energies, 3 runs (cell with vacuum): from 11 s (36 atoms, 49 k-points, bands at 19 k-points) to 4.8 min (108 atoms, 51 k-points, bands at 16 k-points) on 16 vCPUs (AMD EPYC), summing to 6.3 min.", "r²SCAN single point with band energies, 2 runs (18 atoms, bands at 1 k-point): 4 s (49 k-points) and 5 s (98 k-points) on 4 vCPUs (AMD EPYC).", "HSE06 single point with band energies (18 atoms, 98 k-points, bands at 1 k-point): 22 s on 16 vCPUs (AMD EPYC).", "HSE06 single point, 3 runs (cell with vacuum): from 14 s (18 atoms, 16 k-points) to 16 min (72 atoms, 7 k-points) on 16 vCPUs (AMD EPYC), summing to 22 min.", "Together these used 21 vCPU-hours.", "These runs were for 3 cuts of its faces together."]}}